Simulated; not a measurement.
{"formula": "La5Cu2Ga5", "space_group": "C2/m", "property": "orbital make-up of the electronic states", "method": {"name": "r²SCAN, with Löwdin's projections of the states", "program": "our DFT code", "known_error": "In our tests on 61 crystals, our DFT code and VASP agreed within 0.05 eV on a centre and 1 point on a share nine times in ten, but another choice of orbitals often changes a share by 10 to 60% of itself, and typically moves a centre by 0.1 eV, or by 0.3 for an early metal's d and 0.7 for a metal's p."}, "notes": ["Our DFT code projects the states on free atoms' orbitals, made orthogonal by Löwdin's method, and our own script averages over energy, so counts and shares are approximate.", "A shell's centre is the mean energy of the middle 80% of its filled states, over all its element's atoms, and its marks are the means around their 10% and 90% points. Its count includes its share of the bonds, so a formally empty shell has one too.", "Energies are from the Fermi level, and states are counted down to −12 eV, or −17 for La 5d, Ga 4s and Ga 4p. A shell may have gaps between its marks, so its centre is a mean and needn't be a level. Weight in a distant band can pull a mark far out, and the centre too.", "Densities of states are of both spins, and are converged to about 5%, except beside narrow peaks and in dips. Those at the Fermi level are averaged over about 0.1 eV, so beside a steep edge they take in its tail.", "The rest of the states lies in shells that aren't named, such as most elements' outer s, or in no orbital, as between the atoms. Most metals' empty p shells aren't projected on, so their neighbours' counts and shares take in part of that weight.", "The d shell of La is wide enough to take in part of the neighbours' states, so its weight in the filled states and at the Fermi level can be too high.", "The f shell of La is empty in the free atom, so its count is mixed in from other states, and its weight in the filled states and at the Fermi level depends much on the projection."], "structure": {"cell": {"a": 15.671, "b": 4.269, "c": 11.403, "beta": 127.96}, "sites": [["La", "2a", 0, 0, 0], ["La", "4i", 0.2942, 0, 0.4017], ["La", "4i", 0.3741, 0, 0.1909], ["Cu", "4i", 0.4012, 0, 0.7463], ["Ga", "2c", 0, 0, 0.5], ["Ga", "4i", 0.0671, 0, 0.3396], ["Ga", "4i", 0.3092, 0, 0.8687]], "relaxed_in": "r²SCAN", "starting_structure": "a calculated one from the Alexandria database"}, "values": {"filled_shells": {"La 5d": {"electrons_per_atom": 2.1, "centre_eV": -1.74, "lower_mark_eV": -5.8, "upper_mark_eV": -0.2}, "La 4f": {"electrons_per_atom": 0.1, "centre_eV": -1.12, "lower_mark_eV": -4.0, "upper_mark_eV": -0.1}, "Cu 3d": {"electrons_per_atom": 9.7, "centre_eV": -3.14, "lower_mark_eV": -3.4, "upper_mark_eV": -2.7}, "Ga 4s": {"electrons_per_atom": 1.2, "centre_eV": -6.0, "lower_mark_eV": -7.4, "upper_mark_eV": -3.1}, "Ga 4p": {"electrons_per_atom": 2.2, "centre_eV": -1.5, "lower_mark_eV": -4.5, "upper_mark_eV": -0.3}}, "states_at_the_fermi_level_per_eV_per_atom": 0.77, "mean_states_per_eV_per_atom_in_ranges_from_the_fermi_level": {"−1.5 to 0 eV": 0.82, "−0.3 to 0 eV": 0.91, "0 to 0.3 eV": 0.69, "0 to 1.5 eV": 0.67}, "shares_at_the_fermi_level_percent": {"La 5d": 48, "Ga 4p": 37, "La 4f": 6, "Cu 3d": 3, "Ga 4s": 1, "the rest": 6}, "states_at_the_fermi_level_per_eV_per_atom_of_its_element": {"La 5d": 0.88, "La 4f": 0.1, "Cu 3d": 0.13, "Ga 4s": 0.015, "Ga 4p": 0.68}}, "ground_state": {"method": "r²SCAN", "program": "our DFT code", "energy_above_hull_meV_per_atom": 78, "magnetic_order": "none"}, "notes_on_the_results": {"notes": ["Within 1.5 eV of the Fermi level the density of states, per eV and atom and averaged over about 0.1 eV, is highest (1.04) at −0.55 eV. It stays above half of that from −1.48 to +1.13 eV. Within 1.5 eV of the Fermi level it is lowest (0.40) at +1.25 eV."]}, "run_times": {"this_property": ["Our DFT code, r²SCAN single point with density of states (12 atoms, 9×9×9 k-mesh, 17×17×17 k-mesh for the density of states): 2.5 min on 16 vCPUs (AMD EPYC)."]}}